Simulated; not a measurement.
{"formula": "Sc2(TeO3)3", "space_group": "P2_1/c", "property": "infrared spectrum", "method": {"name": "r²SCAN, from the harmonic vibrations at Γ and the Born charges", "program": "dft", "known_error": "In our tests of r²SCAN on 200 measured infrared and Raman lines of 41 crystals, half of the frequencies were within 1.6% and nine in ten within 7%, soft ones worst, but no intensity was compared with a measurement."}, "notes": ["By symmetry, the optical modes are 42Ag + 42Bg, seen in Raman spectra alone; and 41Au + 40Bu, seen in infrared spectra alone.", "Only a few kinds of bond are examined in naming a mode's motion, so it may also stretch others.", "The lines are at their harmonic, transverse frequencies. Stability away from Γ wasn't calculated. Intensities are areas, averaged over directions and for a mole of the formula as it's written. A relative one has the largest as 100, and is null where symmetry forbids the line. Brackets give the direction of the field that is absorbed. Only the main shares of the kinetic energy are given.", "The values leave out spin–orbit coupling.", "The remaining notes are on the crystal's structure and ground state.", "A real form can lie above another if it is made at high pressure or temperature. DFT can also misrank two forms, as r²SCAN puts rutile above anatase, and hcp Co above bcc.", "The gap in r²SCAN is typically 20 to 30% too narrow, by our tests."], "caution": "Some of these results are doubtful; see the notes after them.", "values": {"infrared_active_lines": 81, "strongest_line_cm-1": 633, "its_intensity_km_per_mol": 1790, "total_intensity_km_per_mol": 12771, "highest_polar_longitudinal_frequency_cm-1": 836, "lines": [{"frequency_cm-1": 13, "symmetry": "Au (∥ b)", "relative_intensity": 0, "raman_active": false, "kinetic_energy": "Te 60%, O 26%"}, {"frequency_cm-1": 36, "symmetry": "Au (∥ b)", "relative_intensity": 0, "raman_active": false, "kinetic_energy": "Te 62%, O 24%"}, {"frequency_cm-1": 37, "symmetry": "Ag", "relative_intensity": null, "raman_active": true, "kinetic_energy": "Te 56%, O 34%"}, {"frequency_cm-1": 42, "symmetry": "Ag", "relative_intensity": null, "raman_active": true, "kinetic_energy": "Te 63%, O 26%"}, {"frequency_cm-1": 45, "symmetry": "Bu (⊥ b)", "relative_intensity": 0, "raman_active": false, "kinetic_energy": "Te 66%, O 22%"}, {"frequency_cm-1": 47, "symmetry": "Bg", "relative_intensity": null, "raman_active": true, "kinetic_energy": "Te 58%, O 33%"}, {"frequency_cm-1": 53, "symmetry": "Bu (⊥ b)", "relative_intensity": 0, "raman_active": false, "kinetic_energy": "Te 69%, O 26%"}, {"frequency_cm-1": 55, "symmetry": "Ag", "relative_intensity": null, "raman_active": true, "kinetic_energy": "O 49%, Te 49%"}, {"frequency_cm-1": 56, "symmetry": "Bg", "relative_intensity": null, "raman_active": true, "kinetic_energy": "O 47%, Te 44%"}, {"frequency_cm-1": 64, "symmetry": "Bu (⊥ b)", "relative_intensity": 0, "raman_active": false, "kinetic_energy": "O 51%, Te 45%"}, {"frequency_cm-1": 70, "symmetry": "Au (∥ b)", "relative_intensity": 0, "raman_active": false, "kinetic_energy": "Te 55%, O 31%"}, {"frequency_cm-1": 73, "symmetry": "Bg", "relative_intensity": null, "raman_active": true, "kinetic_energy": "Te 49%, O 39%"}, {"frequency_cm-1": 76, "symmetry": "Au (∥ b)", "relative_intensity": 6, "raman_active": false, "kinetic_energy": "Te 50%, O 38%"}, {"frequency_cm-1": 77, "symmetry": "Bg", "relative_intensity": null, "raman_active": true, "kinetic_energy": "Te 61%, O 27%"}, {"frequency_cm-1": 78, "symmetry": "Ag", "relative_intensity": null, "raman_active": true, "kinetic_energy": "Te 70%, O 24%"}, {"frequency_cm-1": 84, "symmetry": "Au (∥ b)", "relative_intensity": 0, "raman_active": false, "kinetic_energy": "O 70%, Te 25%"}, {"frequency_cm-1": 89, "symmetry": "Ag", "relative_intensity": null, "raman_active": true, "kinetic_energy": "Te 49%, O 49%"}, {"frequency_cm-1": 89, "symmetry": "Bg", "relative_intensity": null, "raman_active": true, "kinetic_energy": "Te 50%, O 48%"}, {"frequency_cm-1": 91, "symmetry": "Bu (⊥ b)", "relative_intensity": 0, "raman_active": false, "kinetic_energy": "O 51%, Te 42%"}, {"frequency_cm-1": 95, "symmetry": "Au (∥ b)", "relative_intensity": 0, "raman_active": false, "kinetic_energy": "Te 56%, O 40%"}, {"frequency_cm-1": 98, "symmetry": "Bu (⊥ b)", "relative_intensity": 0, "raman_active": false, "kinetic_energy": "Te 49%, O 44%"}, {"frequency_cm-1": 98, "symmetry": "Ag", "relative_intensity": null, "raman_active": true, "kinetic_energy": "O 67%, Te 30%"}, {"frequency_cm-1": 102, "symmetry": "Bg", "relative_intensity": null, "raman_active": true, "kinetic_energy": "Te 60%, O 36%"}, {"frequency_cm-1": 105, "symmetry": "Bg", "relative_intensity": null, "raman_active": true, "kinetic_energy": "Te 71%, O 26%"}, {"frequency_cm-1": 108, "symmetry": "Bu (⊥ b)", "relative_intensity": 3, "raman_active": false, "kinetic_energy": "Te 53%, O 40%"}, {"frequency_cm-1": 109, "symmetry": "Ag", "relative_intensity": null, "raman_active": true, "kinetic_energy": "Te 64%, O 31%"}, {"frequency_cm-1": 111, "symmetry": "Au (∥ b)", "relative_intensity": 0, "raman_active": false, "kinetic_energy": "Te 71%, O 22%"}, {"frequency_cm-1": 114, "symmetry": "Ag", "relative_intensity": null, "raman_active": true, "kinetic_energy": "Te 80%, O 19%"}, {"frequency_cm-1": 114, "symmetry": "Bu (⊥ b)", "relative_intensity": 0, "raman_active": false, "kinetic_energy": "Te 64%, O 30%"}, {"frequency_cm-1": 121, "symmetry": "Au (∥ b)", "relative_intensity": 3, "raman_active": false, "kinetic_energy": "Te 64%, O 31%"}, {"frequency_cm-1": 122, "symmetry": "Bu (⊥ b)", "relative_intensity": 0, "raman_active": false, "kinetic_energy": "Te 54%, O 43%"}, {"frequency_cm-1": 123, "symmetry": "Au (∥ b)", "relative_intensity": 3, "raman_active": false, "kinetic_energy": "O 58%, Te 32%"}, {"frequency_cm-1": 128, "symmetry": "Bg", "relative_intensity": null, "raman_active": true, "kinetic_energy": "Te 61%, O 31%"}, {"frequency_cm-1": 128, "symmetry": "Ag", "relative_intensity": null, "raman_active": true, "kinetic_energy": "Te 54%, O 37%"}, {"frequency_cm-1": 128, "symmetry": "Bu (⊥ b)", "relative_intensity": 0, "raman_active": false, "kinetic_energy": "O 47%, Te 37%, Sc 16%"}, {"frequency_cm-1": 128, "symmetry": "Bg", "relative_intensity": null, "raman_active": true, "kinetic_energy": "Te 54%, O 41%"}, {"frequency_cm-1": 131, "symmetry": "Au (∥ b)", "relative_intensity": 0, "raman_active": false, "kinetic_energy": "O 63%, Te 34%"}, {"frequency_cm-1": 133, "symmetry": "Ag", "relative_intensity": null, "raman_active": true, "kinetic_energy": "Te 76%, O 19%"}, {"frequency_cm-1": 135, "symmetry": "Bg", "relative_intensity": null, "raman_active": true, "kinetic_energy": "Te 58%, O 36%"}, {"frequency_cm-1": 148, "symmetry": "Au (∥ b)", "relative_intensity": 1, "raman_active": false, "kinetic_energy": "O 45%, Te 42%"}, {"frequency_cm-1": 152, "symmetry": "Ag", "relative_intensity": null, "raman_active": true, "kinetic_energy": "Te 55%, O 32%"}, {"frequency_cm-1": 153, "symmetry": "Bg", "relative_intensity": null, "raman_active": true, "kinetic_energy": "Te 50%, O 48%"}, {"frequency_cm-1": 154, "symmetry": "Au (∥ b)", "relative_intensity": 4, "raman_active": false, "kinetic_energy": "O 57%, Te 38%"}, {"frequency_cm-1": 155, "symmetry": "Bu (⊥ b)", "relative_intensity": 5, "raman_active": false, "kinetic_energy": "O 54%, Sc 25%, Te 21%"}, {"frequency_cm-1": 156, "symmetry": "Bg", "relative_intensity": null, "raman_active": true, "kinetic_energy": "Te 47%, O 40%"}, {"frequency_cm-1": 161, "symmetry": "Bu (⊥ b)", "relative_intensity": 1, "raman_active": false, "kinetic_energy": "O 65%, Te 32%"}, {"frequency_cm-1": 163, "symmetry": "Au (∥ b)", "relative_intensity": 0, "raman_active": false, "kinetic_energy": "O 68%, Te 21%"}, {"frequency_cm-1": 168, "symmetry": "Ag", "relative_intensity": null, "raman_active": true, "kinetic_energy": "O 55%, Te 30%"}, {"frequency_cm-1": 170, "symmetry": "Bg", "relative_intensity": null, "raman_active": true, "kinetic_energy": "O 62%, Te 25%"}, {"frequency_cm-1": 186, "symmetry": "Au (∥ b)", "relative_intensity": 5, "raman_active": false, "kinetic_energy": "O 57%, Sc 28%, Te 15%"}, {"frequency_cm-1": 191, "symmetry": "Bu (⊥ b)", "relative_intensity": 0, "raman_active": false, "kinetic_energy": "O 59%, Sc 28%"}, {"frequency_cm-1": 193, "symmetry": "Ag", "relative_intensity": null, "raman_active": true, "kinetic_energy": "O 49%, Sc 37%"}, {"frequency_cm-1": 197, "symmetry": "Bg", "relative_intensity": null, "raman_active": true, "kinetic_energy": "O 57%, Sc 25%, Te 18%"}, {"frequency_cm-1": 201, "symmetry": "Bu (⊥ b)", "relative_intensity": 1, "raman_active": false, "kinetic_energy": "O 75%"}, {"frequency_cm-1": 204, "symmetry": "Ag", "relative_intensity": null, "raman_active": true, "kinetic_energy": "O 67%, Sc 27%"}, {"frequency_cm-1": 211, "symmetry": "Ag", "relative_intensity": null, "raman_active": true, "kinetic_energy": "O 55%, Sc 34%"}, {"frequency_cm-1": 214, "symmetry": "Au (∥ b)", "relative_intensity": 0, "raman_active": false, "kinetic_energy": "O 77%"}, {"frequency_cm-1": 215, "symmetry": "Bg", "relative_intensity": null, "raman_active": true, "kinetic_energy": "Sc 50%, O 38%"}, {"frequency_cm-1": 219, "symmetry": "Bu (⊥ b)", "relative_intensity": 1, "raman_active": false, "kinetic_energy": "O 46%, Sc 34%, Te 20%"}, {"frequency_cm-1": 221, "symmetry": "Bu (⊥ b)", "relative_intensity": 3, "raman_active": false, "kinetic_energy": "O 80%"}, {"frequency_cm-1": 231, "symmetry": "Au (∥ b)", "relative_intensity": 5, "raman_active": false, "kinetic_energy": "O 43%, Sc 39%, Te 18%"}, {"frequency_cm-1": 231, "symmetry": "Ag", "relative_intensity": null, "raman_active": true, "kinetic_energy": "O 62%, Sc 22%, Te 17%"}, {"frequency_cm-1": 239, "symmetry": "Bg", "relative_intensity": null, "raman_active": true, "kinetic_energy": "O 67%, Sc 23%"}, {"frequency_cm-1": 242, "symmetry": "Ag", "relative_intensity": null, "raman_active": true, "kinetic_energy": "O 59%, Sc 33%"}, {"frequency_cm-1": 247, "symmetry": "Bg", "relative_intensity": null, "raman_active": true, "kinetic_energy": "O 56%, Sc 39%"}, {"frequency_cm-1": 252, "symmetry": "Ag", "relative_intensity": null, "raman_active": true, "kinetic_energy": "O 73%, Sc 22%"}, {"frequency_cm-1": 255, "symmetry": "Bg", "relative_intensity": null, "raman_active": true, "kinetic_energy": "O 68%, Sc 29%"}, {"frequency_cm-1": 258, "symmetry": "Bu (⊥ b)", "relative_intensity": 1, "raman_active": false, "kinetic_energy": "O 53%, Sc 37%"}, {"frequency_cm-1": 260, "symmetry": "Au (∥ b)", "relative_intensity": 6, "raman_active": false, "kinetic_energy": "O 53%, Sc 43%"}, {"frequency_cm-1": 269, "symmetry": "Ag", "relative_intensity": null, "raman_active": true, "kinetic_energy": "O 59%, Sc 35%"}, {"frequency_cm-1": 270, "symmetry": "Bg", "relative_intensity": null, "raman_active": true, "kinetic_energy": "O 74%, Sc 23%"}, {"frequency_cm-1": 271, "symmetry": "Au (∥ b)", "relative_intensity": 9, "raman_active": false, "kinetic_energy": "O 54%, Sc 38%"}, {"frequency_cm-1": 273, "symmetry": "Bu (⊥ b)", "relative_intensity": 27, "raman_active": false, "kinetic_energy": "Sc 53%, O 42%"}, {"frequency_cm-1": 275, "symmetry": "Ag", "relative_intensity": null, "raman_active": true, "kinetic_energy": "O 48%, Sc 42%"}, {"frequency_cm-1": 277, "symmetry": "Bu (⊥ b)", "relative_intensity": 8, "raman_active": false, "kinetic_energy": "O 46%, Sc 35%, Te 19%"}, {"frequency_cm-1": 280, "symmetry": "Bg", "relative_intensity": null, "raman_active": true, "kinetic_energy": "O 58%, Sc 32%"}, {"frequency_cm-1": 285, "symmetry": "Ag", "relative_intensity": null, "raman_active": true, "kinetic_energy": "O 60%, Sc 31%"}, {"frequency_cm-1": 288, "symmetry": "Au (∥ b)", "relative_intensity": 1, "raman_active": false, "kinetic_energy": "O 64%, Sc 24%"}, {"frequency_cm-1": 290, "symmetry": "Bg", "relative_intensity": null, "raman_active": true, "kinetic_energy": "O 54%, Sc 40%"}, {"frequency_cm-1": 295, "symmetry": "Bu (⊥ b)", "relative_intensity": 3, "raman_active": false, "kinetic_energy": "O 43%, Sc 42%"}, {"frequency_cm-1": 295, "symmetry": "Au (∥ b)", "relative_intensity": 10, "raman_active": false, "kinetic_energy": "Sc 45%, O 43%"}, {"frequency_cm-1": 296, "symmetry": "Bu (⊥ b)", "relative_intensity": 7, "raman_active": false, "kinetic_energy": "O 84%"}, {"frequency_cm-1": 296, "symmetry": "Ag", "relative_intensity": null, "raman_active": true, "kinetic_energy": "Sc 49%, O 45%"}, {"frequency_cm-1": 297, "symmetry": "Au (∥ b)", "relative_intensity": 3, "raman_active": false, "kinetic_energy": "Sc 45%, O 43%"}, {"frequency_cm-1": 300, "symmetry": "Au (∥ b)", "relative_intensity": 0, "raman_active": false, "kinetic_energy": "O 73%, Sc 21%"}, {"frequency_cm-1": 304, "symmetry": "Bg", "relative_intensity": null, "raman_active": true, "kinetic_energy": "O 51%, Sc 39%"}, {"frequency_cm-1": 305, "symmetry": "Bu (⊥ b)", "relative_intensity": 34, "raman_active": false, "kinetic_energy": "O 64%, Sc 28%"}, {"frequency_cm-1": 306, "symmetry": "Ag", "relative_intensity": null, "raman_active": true, "kinetic_energy": "O 79%"}, {"frequency_cm-1": 315, "symmetry": "Bg", "relative_intensity": null, "raman_active": true, "kinetic_energy": "Sc 52%, O 41%"}, {"frequency_cm-1": 315, "symmetry": "Bu (⊥ b)", "relative_intensity": 0, "raman_active": false, "kinetic_energy": "O 62%, Sc 32%"}, {"frequency_cm-1": 318, "symmetry": "Au (∥ b)", "relative_intensity": 0, "raman_active": false, "kinetic_energy": "Sc 48%, O 40%"}, {"frequency_cm-1": 319, "symmetry": "Ag", "relative_intensity": null, "raman_active": true, "kinetic_energy": "O 69%, Sc 22%"}, {"frequency_cm-1": 322, "symmetry": "Bg", "relative_intensity": null, "raman_active": true, "kinetic_energy": "O 85%"}, {"frequency_cm-1": 328, "symmetry": "Au (∥ b)", "relative_intensity": 0, "raman_active": false, "kinetic_energy": "O 72%, Sc 22%"}, {"frequency_cm-1": 329, "symmetry": "Bu (⊥ b)", "relative_intensity": 18, "raman_active": false, "kinetic_energy": "O 56%, Sc 38%"}, {"frequency_cm-1": 333, "symmetry": "Bg", "relative_intensity": null, "raman_active": true, "kinetic_energy": "Sc 49%, O 42%"}, {"frequency_cm-1": 336, "symmetry": "Ag", "relative_intensity": null, "raman_active": true, "kinetic_energy": "Sc 50%, O 41%"}, {"frequency_cm-1": 348, "symmetry": "Bu (⊥ b)", "relative_intensity": 37, "raman_active": false, "kinetic_energy": "O 79%, Sc 16%"}, {"frequency_cm-1": 349, "symmetry": "Au (∥ b)", "relative_intensity": 0, "raman_active": false, "kinetic_energy": "O 75%, Sc 20%"}, {"frequency_cm-1": 355, "symmetry": "Ag", "relative_intensity": null, "raman_active": true, "kinetic_energy": "O 83%"}, {"frequency_cm-1": 355, "symmetry": "Bg", "relative_intensity": null, "raman_active": true, "kinetic_energy": "O 84%"}, {"frequency_cm-1": 369, "symmetry": "Au (∥ b)", "relative_intensity": 7, "raman_active": false, "kinetic_energy": "O 84%"}, {"frequency_cm-1": 376, "symmetry": "Bu (⊥ b)", "relative_intensity": 19, "raman_active": false, "kinetic_energy": "O 82%"}, {"frequency_cm-1": 377, "symmetry": "Bg", "relative_intensity": null, "raman_active": true, "kinetic_energy": "O 89%"}, {"frequency_cm-1": 377, "symmetry": "Ag", "relative_intensity": null, "raman_active": true, "kinetic_energy": "O 93%"}, {"frequency_cm-1": 386, "symmetry": "Au (∥ b)", "relative_intensity": 34, "raman_active": false, "kinetic_energy": "O 85%"}, {"frequency_cm-1": 387, "symmetry": "Ag", "relative_intensity": null, "raman_active": true, "kinetic_energy": "O 77%, Sc 20%"}, {"frequency_cm-1": 387, "symmetry": "Bu (⊥ b)", "relative_intensity": 29, "raman_active": false, "kinetic_energy": "O 77%, Sc 20%"}, {"frequency_cm-1": 407, "symmetry": "Bg", "relative_intensity": null, "raman_active": true, "kinetic_energy": "O 91%"}, {"frequency_cm-1": 409, "symmetry": "Au (∥ b)", "relative_intensity": 0, "raman_active": false, "kinetic_energy": "O 85%"}, {"frequency_cm-1": 412, "symmetry": "Ag", "relative_intensity": null, "raman_active": true, "kinetic_energy": "O 81%"}, {"frequency_cm-1": 413, "symmetry": "Bg", "relative_intensity": null, "raman_active": true, "kinetic_energy": "O 80%"}, {"frequency_cm-1": 413, "symmetry": "Bu (⊥ b)", "relative_intensity": 12, "raman_active": false, "kinetic_energy": "O 73%, Sc 21%"}, {"frequency_cm-1": 414, "symmetry": "Ag", "relative_intensity": null, "raman_active": true, "kinetic_energy": "O 80%"}, {"frequency_cm-1": 418, "symmetry": "Bg", "relative_intensity": null, "raman_active": true, "kinetic_energy": "O 87%"}, {"frequency_cm-1": 420, "symmetry": "Au (∥ b)", "relative_intensity": 1, "raman_active": false, "kinetic_energy": "O 75%, Sc 20%"}, {"frequency_cm-1": 421, "symmetry": "Bu (⊥ b)", "relative_intensity": 15, "raman_active": false, "kinetic_energy": "O 82%"}, {"frequency_cm-1": 426, "symmetry": "Ag", "relative_intensity": null, "raman_active": true, "kinetic_energy": "O 80%"}, {"frequency_cm-1": 434, "symmetry": "Bg", "relative_intensity": null, "raman_active": true, "kinetic_energy": "O 64%, Sc 29%"}, {"frequency_cm-1": 435, "symmetry": "Au (∥ b)", "relative_intensity": 1, "raman_active": false, "kinetic_energy": "O 81%, Sc 15%"}, {"frequency_cm-1": 435, "symmetry": "Bu (⊥ b)", "relative_intensity": 0, "raman_active": false, "kinetic_energy": "O 87%"}, {"frequency_cm-1": 484, "symmetry": "Ag", "relative_intensity": null, "raman_active": true, "kinetic_energy": "O 88%"}, {"frequency_cm-1": 486, "symmetry": "Bu (⊥ b)", "relative_intensity": 11, "raman_active": false, "kinetic_energy": "O 76%, Sc 16%"}, {"frequency_cm-1": 486, "symmetry": "Bg", "relative_intensity": null, "raman_active": true, "kinetic_energy": "O 95%"}, {"frequency_cm-1": 489, "symmetry": "Ag", "relative_intensity": null, "raman_active": true, "kinetic_energy": "O 84%"}, {"frequency_cm-1": 489, "symmetry": "Au (∥ b)", "relative_intensity": 10, "raman_active": false, "kinetic_energy": "O 81%"}, {"frequency_cm-1": 497, "symmetry": "Bg", "relative_intensity": null, "raman_active": true, "kinetic_energy": "O 81%"}, {"frequency_cm-1": 517, "symmetry": "Au (∥ b)", "relative_intensity": 0, "raman_active": false, "kinetic_energy": "O 92%"}, {"frequency_cm-1": 517, "symmetry": "Bu (⊥ b)", "relative_intensity": 13, "raman_active": false, "kinetic_energy": "O 92%"}, {"frequency_cm-1": 614, "symmetry": "Au (∥ b)", "relative_intensity": 19, "raman_active": false, "kinetic_energy": "O 89%", "motion": "stretches Te–O"}, {"frequency_cm-1": 616, "symmetry": "Bu (⊥ b)", "relative_intensity": 61, "raman_active": false, "kinetic_energy": "O 90%", "motion": "stretches Te–O"}, {"frequency_cm-1": 633, "symmetry": "Au (∥ b)", "relative_intensity": 100, "raman_active": false, "kinetic_energy": "O 91%", "motion": "stretches Te–O"}, {"frequency_cm-1": 635, "symmetry": "Ag", "relative_intensity": null, "raman_active": true, "kinetic_energy": "O 89%", "motion": "stretches Te–O"}, {"frequency_cm-1": 636, "symmetry": "Bg", "relative_intensity": null, "raman_active": true, "kinetic_energy": "O 89%", "motion": "stretches Te–O"}, {"frequency_cm-1": 641, "symmetry": "Bu (⊥ b)", "relative_intensity": 19, "raman_active": false, "kinetic_energy": "O 90%", "motion": "stretches Te–O"}, {"frequency_cm-1": 646, "symmetry": "Au (∥ b)", "relative_intensity": 17, "raman_active": false, "kinetic_energy": "O 90%", "motion": "stretches Te–O"}, {"frequency_cm-1": 664, "symmetry": "Ag", "relative_intensity": null, "raman_active": true, "kinetic_energy": "O 91%", "motion": "stretches Te–O"}, {"frequency_cm-1": 667, "symmetry": "Bu (⊥ b)", "relative_intensity": 19, "raman_active": false, "kinetic_energy": "O 91%", "motion": "stretches Te–O"}, {"frequency_cm-1": 670, "symmetry": "Ag", "relative_intensity": null, "raman_active": true, "kinetic_energy": "O 91%", "motion": "stretches Te–O"}, {"frequency_cm-1": 670, "symmetry": "Bg", "relative_intensity": null, "raman_active": true, "kinetic_energy": "O 91%", "motion": "stretches Te–O"}, {"frequency_cm-1": 681, "symmetry": "Bg", "relative_intensity": null, "raman_active": true, "kinetic_energy": "O 91%", "motion": "stretches Te–O"}, {"frequency_cm-1": 682, "symmetry": "Ag", "relative_intensity": null, "raman_active": true, "kinetic_energy": "O 91%", "motion": "stretches Te–O"}, {"frequency_cm-1": 682, "symmetry": "Au (∥ b)", "relative_intensity": 0, "raman_active": false, "kinetic_energy": "O 90%", "motion": "stretches Te–O"}, {"frequency_cm-1": 682, "symmetry": "Bu (⊥ b)", "relative_intensity": 49, "raman_active": false, "kinetic_energy": "O 91%", "motion": "stretches Te–O"}, {"frequency_cm-1": 688, "symmetry": "Bg", "relative_intensity": null, "raman_active": true, "kinetic_energy": "O 91%", "motion": "stretches Te–O"}, {"frequency_cm-1": 689, "symmetry": "Au (∥ b)", "relative_intensity": 0, "raman_active": false, "kinetic_energy": "O 92%", "motion": "stretches Te–O"}, {"frequency_cm-1": 690, "symmetry": "Ag", "relative_intensity": null, "raman_active": true, "kinetic_energy": "O 91%", "motion": "stretches Te–O"}, {"frequency_cm-1": 690, "symmetry": "Bu (⊥ b)", "relative_intensity": 5, "raman_active": false, "kinetic_energy": "O 91%", "motion": "stretches Te–O"}, {"frequency_cm-1": 756, "symmetry": "Ag", "relative_intensity": null, "raman_active": true, "kinetic_energy": "O 91%", "motion": "stretches Te–O"}, {"frequency_cm-1": 756, "symmetry": "Bg", "relative_intensity": null, "raman_active": true, "kinetic_energy": "O 91%", "motion": "stretches Te–O"}, {"frequency_cm-1": 757, "symmetry": "Bu (⊥ b)", "relative_intensity": 16, "raman_active": false, "kinetic_energy": "O 88%", "motion": "stretches Te–O"}, {"frequency_cm-1": 764, "symmetry": "Au (∥ b)", "relative_intensity": 0, "raman_active": false, "kinetic_energy": "O 92%", "motion": "stretches Te–O"}, {"frequency_cm-1": 767, "symmetry": "Bg", "relative_intensity": null, "raman_active": true, "kinetic_energy": "O 91%", "motion": "stretches Te–O"}, {"frequency_cm-1": 769, "symmetry": "Au (∥ b)", "relative_intensity": 0, "raman_active": false, "kinetic_energy": "O 93%", "motion": "stretches Te–O"}, {"frequency_cm-1": 769, "symmetry": "Bu (⊥ b)", "relative_intensity": 17, "raman_active": false, "kinetic_energy": "O 93%", "motion": "stretches Te–O"}, {"frequency_cm-1": 771, "symmetry": "Ag", "relative_intensity": null, "raman_active": true, "kinetic_energy": "O 94%", "motion": "stretches Te–O"}, {"frequency_cm-1": 771, "symmetry": "Bg", "relative_intensity": null, "raman_active": true, "kinetic_energy": "O 94%", "motion": "stretches Te–O"}, {"frequency_cm-1": 788, "symmetry": "Bu (⊥ b)", "relative_intensity": 21, "raman_active": false, "kinetic_energy": "O 94%", "motion": "stretches Te–O"}, {"frequency_cm-1": 789, "symmetry": "Au (∥ b)", "relative_intensity": 0, "raman_active": false, "kinetic_energy": "O 93%", "motion": "stretches Te–O"}, {"frequency_cm-1": 795, "symmetry": "Ag", "relative_intensity": null, "raman_active": true, "kinetic_energy": "O 95%", "motion": "stretches Te–O"}, {"frequency_cm-1": 796, "symmetry": "Bg", "relative_intensity": null, "raman_active": true, "kinetic_energy": "O 94%", "motion": "stretches Te–O"}, {"frequency_cm-1": 815, "symmetry": "Au (∥ b)", "relative_intensity": 3, "raman_active": false, "kinetic_energy": "O 93%", "motion": "stretches Te–O"}, {"frequency_cm-1": 817, "symmetry": "Bu (⊥ b)", "relative_intensity": 3, "raman_active": false, "kinetic_energy": "O 94%", "motion": "stretches Te–O"}, {"frequency_cm-1": 818, "symmetry": "Ag", "relative_intensity": null, "raman_active": true, "kinetic_energy": "O 95%", "motion": "stretches Te–O"}, {"frequency_cm-1": 823, "symmetry": "Bg", "relative_intensity": null, "raman_active": true, "kinetic_energy": "O 92%", "motion": "stretches Te–O"}]}, "structure": {"cell": {"a": 5.26, "b": 24.391, "c": 7.402, "beta": 116.52}, "sites": [["Sc", "4e", 0.1213, 0.16, 0.129], ["Sc", "4e", 0.1653, 0.0291, 0.3644], ["Te", "4e", 0.2213, 0.6164, 0.0203], ["Te", "4e", 0.445, 0.5643, 0.6025], ["Te", "4e", 0.5088, 0.2235, 0.8394], ["O", "4e", 0.0405, 0.5468, 0.9462], ["O", "4e", 0.0578, 0.6191, 0.1988], ["O", "4e", 0.1424, 0.7257, 0.4305], ["O", "4e", 0.1858, 0.6159, 0.6119], ["O", "4e", 0.1892, 0.5166, 0.4082], ["O", "4e", 0.3054, 0.184, 0.9485], ["O", "4e", 0.4163, 0.0908, 0.2914], ["O", "4e", 0.4207, 0.2034, 0.3704], ["O", "4e", 0.4651, 0.5278, 0.8363]], "relaxed_in": "r²SCAN", "starting_structure": "a measured one from the Crystallography Open Database"}, "ground_state": {"method": "r²SCAN", "program": "dft", "energy_above_hull_meV_per_atom": 7, "magnetic_order": "none"}, "notes_on_the_results": {"notes": ["The Born charges, as means over directions and each element's atoms, are 4.24 for Sc, 3.59 for Te and −2.14 for O. A line's dipole needn't follow from the mean Born charges, since their principal values run from 2.34 to 4.73 for Te and from −4.08 to −0.97 for O.", "The lowest vibration at Γ, at 13 cm⁻¹, is too near zero to tell whether the crystal would distort.", "The remaining notes are on the crystal's structure and ground state.", "The crystal lies 7 meV per atom above another structure of this formula, one built by analogy with a form of In₂Te₃O₉, in space group Pnma."]}, "run_times": {"this_property": ["r²SCAN DFPT Γ-point phonons, permittivity and Born charges with their ground state (56 atoms, 15 k-points, further k-points of its own for the field's response): 6.8 min on 16 vCPUs (Intel Xeon 6975P-C)."]}}